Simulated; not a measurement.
{"material": "amorphous Hf₇₁Ta₁₂Al₁₀Zr₇ oxide", "family": "amorphous high-κ oxides", "design": {"base": "Hf", "second": "Al", "second_percent": 10, "third": "Ta", "third_percent": 12, "fourth": "Zr", "fourth_percent": 7, "nitrogen": 0}, "nominal_atomic_percent": {"Al": 3.32, "Hf": 23.59, "O": 66.78, "Ta": 3.99, "Zr": 2.33}, "method": "The learned potential PET-MAD-S 1.6 cooled 6 melts of about 100 atoms (starting temperature 4200 to 4500 K) at 93 to 98 K/ps, with its pressure corrected to DFT's, to 45% of their starting temperature, and then to 300 K in a few ps. r²SCAN+rVV10 then relaxed each glass's atoms and volume at 0 K. Springs kept the hot anions from pairing. So fast a quench leaves more disorder than a real glass has, and the composition may really crystallise or unmix. VASP then calculated the cells in r²SCAN+rVV10 at one k-point, without spin. A cell counts as relaxed if no force is over 0.15 eV/Å. A learned potential proposes how the ions follow a strain or a field, and directions in which it slides are pinned. That can leave one cell's modulus a fifth too high. The moduli are Voigt's averages, an upper bound. Neighbours are counted within 1.32 times the cation's usual distance to its three nearest anions, and their means are over the cations. The mean bond length averages each kind of bond's median. The formation energy is from the elements' crystals and molecules, whose runs had their own cutoff and k-meshes, with no correction. The electrons' responses are plain r²SCAN's. The spectrum is of independent electrons on a finer mesh, with the empty bands raised by HSE06's shift. Tauc's line is fitted where α is 30,000 to 200,000 per cm, and no gap is given where it ends well below the cells' lowest transitions. The index is at 633 nm, from ε∞ in a finite field, with that spectrum's dispersion.", "check_against_measurements": {"summary": "Against measurements on dense films and bulk glasses of oxides and oxynitrides, this method's mean error, and its root-mean-square error in a change, were: density 1% low and 5% (45 cases); Young's modulus 18% low and 21% (29 cases); index 1% high and 3% (34 cases); dielectric constant κ 3% low and 37% (76 cases); Tauc gap 13% low and 23% (31 cases, and 1 with no value). Over amorphous materials of all sorts, they were 1% high and 2% for 50 bond lengths, and 1% high and 13% for 53 coordination numbers. No formation energy or thermal conductivity was compared.", "properties": {"density": {"bar": "met", "least_change_taken_as_resolved": "12%"}, "Young's modulus": {"bar": "missed, with an error in a change of 21% (23% among films), against a bar of 11% and 64% for predicting no change", "least_change_taken_as_resolved": "26%"}, "refractive index": {"bar": "missed, with an error in a change of 4.1% among films, against a bar of 3.5% and 19% for predicting no change", "least_change_taken_as_resolved": "7%"}, "dielectric constant κ": {"bar": "missed, with an error in a change of 37% (45% among films), against a bar of 15% and 90% for predicting no change", "least_change_taken_as_resolved": "57%"}, "Tauc gap": {"bar": "missed, with an error in a change of 23%, against a bar of 9% and 39% for predicting no change", "least_change_taken_as_resolved": "26%"}, "mean bond length": {"bar": "missed, with an error in a change of 2.7% among films, against a bar of 2% and 22% for predicting no change", "least_change_taken_as_resolved": "4%"}, "mean coordination number": {"bar": "missed, with an error in a change of 13% (15% among films), against a bar of 10% and 69% for predicting no change", "least_change_taken_as_resolved": "17%"}}}, "density_g_per_cm3": {"mean": 8.544, "standard_error": 0.058, "cells": 6}, "youngs_modulus_gpa": {"mean": 142.249, "standard_error": 7.036, "cells": 6}, "refractive_index": {"mean": 2.077, "standard_error": 0.003, "cells": 4}, "static_dielectric_constant": {"mean": 18.431, "standard_error": 0.318, "cells": 4}, "tauc_gap_ev": {"mean": 5.075, "standard_error": 0.048, "cells": 4}, "mean_coordination": {"mean": 6.24, "standard_error": 0.042, "cells": 6}, "mean_bond_length_angstrom": {"mean": 2.072, "standard_error": 0.003, "cells": 6}, "formation_energy_ev_per_atom": {"mean": -3.583, "standard_error": 0.003, "cells": 6}, "reuss_lower_bound_on_youngs_modulus_gpa": 120.113, "neighbours": {"Al": {"O": {"number": 4.6, "median_distance_angstrom": 1.807}}, "Hf": {"O": {"number": 6.5, "median_distance_angstrom": 2.108}}, "O": {"Al": {"number": 0.229, "median_distance_angstrom": 1.807}, "Hf": {"number": 2.296, "median_distance_angstrom": 2.108}, "Ta": {"number": 0.358, "median_distance_angstrom": 1.986}, "Zr": {"number": 0.221, "median_distance_angstrom": 2.115}}, "Ta": {"O": {"number": 6.0, "median_distance_angstrom": 1.986}}, "Zr": {"O": {"number": 6.357, "median_distance_angstrom": 2.115}}}, "spectrum": {"note": "Near and below the gap it includes the defect states that so fast a quench leaves.", "photon_energy_ev": [4.1, 4.6, 5.1, 5.6, 6.1, 6.6, 7.1, 7.6, 8.1], "epsilon_2": [0.0, 0.001, 0.049, 0.324, 1.065, 2.206, 3.406, 4.423, 4.997]}, "notes_on_the_results": {"remarks": ["HSE06's highest filled and lowest empty levels at Γ, which may be a defect's, lie 4.80, 4.77, 4.65, 5.11 eV apart in the cells. It puts the six levels on each side of the gap 1.11 eV further apart, on average, than r²SCAN does.", "Tauc's line is fitted to the cells' mean r²SCAN spectrum of independent electrons, raised by that much, where α is 30,000 to 200,000 cm⁻¹. α first reaches 10,000 cm⁻¹ at 5.25 eV and 100,000 cm⁻¹ at 6.00 eV.", "The cells' own indices are 2.085, 2.071, 2.076, 2.074, and those cells' mean density is 8.546 g/cm³."]}, "run_times": ["melt and quench on the learned potential PET-MAD-S 1.6 (with VASP's single points, to correct its pressure), 6 runs (99 to 102 atoms): 4,943 to 7,853 s each on 4 vCPUs (AMD EPYC, Intel Xeon).", "r²SCAN+rVV10 relaxation in VASP, 6 runs (99 to 102 atoms): 320 to 945 s each on 16 vCPUs (AMD EPYC, Intel Xeon).", "r²SCAN response to a field in VASP, 4 runs (99 to 102 atoms): 1,282 to 1,890 s each on 16 vCPUs (AMD EPYC).", "r²SCAN+rVV10 force constants in VASP, 4 runs (99 to 102 atoms): 524 to 730 s each on 16 vCPUs (AMD EPYC, Intel Xeon).", "r²SCAN+rVV10 elastic constants in VASP, 6 runs (99 to 102 atoms): 783 to 1,271 s each on 16 vCPUs (AMD EPYC, Intel Xeon).", "HSE06 levels in VASP, 4 runs (99 to 102 atoms): 215 to 386 s each on 16 vCPUs (AMD EPYC).", "r²SCAN optical spectrum in VASP, 4 runs (99 to 102 atoms): 585 to 739 s each on 16 vCPUs (AMD EPYC, Intel Xeon)."]}